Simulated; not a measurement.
{"formula": "CsNiPS4", "space_group": "I4/mcm", "property": "band gap", "method": {"name": "HSE06, without phonons or spin–orbit coupling, but for the values that name the coupling", "program": "dft", "known_error": "In our tests on eight compounds of Cr, Fe, Co or Ni without moments, HSE06's gap was always wider than the measured one, by 0.5 to 2.3 eV, about as much as it lay above plain r²SCAN's."}, "notes": ["Coordinates of k are in the reciprocal axes of the conventional cell."], "structure": {"cell": {"a": 8.434, "c": 11.793}, "sites": [["Cs", "4a", 0, 0, 0.25], ["Ni", "4d", 0, 0.5, 0], ["P", "4b", 0, 0.5, 0.25], ["S", "16l", 0.1278, 0.6278, 0.1343]], "relaxed_in": "r²SCAN+rVV10", "starting_structure": "a calculated one from the Open Quantum Materials Database"}, "values": {"band_gap_eV": 2.97, "gap_type": "indirect", "valence_top_at": "zone-boundary point k = (0, 0, 1)", "conduction_bottom_at": "zone-boundary point k = (0.5, 0.5, 0)", "least_direct_gap_eV": 3.08, "least_direct_gap_at": "zone-boundary point k = (0.5, 0.5, 0)", "band_gap_with_spin_orbit_eV": 2.96}, "ground_state": {"method": "r²SCAN+rVV10", "program": "dft", "energy_above_hull_meV_per_atom": 48, "band_gap_eV": 1.25, "magnetic_order": "none"}, "notes_on_the_results": {"notes": ["The gap with spin–orbit coupling is HSE06's, less the 0.01 eV that the coupling takes from the gap in r²SCAN on this structure."]}, "run_times": {"this_property": ["HSE06 single point with band energies (14 atoms, 75 k-points, bands at 4 k-points): 20 s on 16 vCPUs (AMD EPYC).", "r²SCAN single point, 2 runs (14 atoms): 11 s (3×3×3 k-mesh) and 16 s (5×5×5 k-mesh) on 4 vCPUs (Intel Xeon).", "r²SCAN single point with band energies (14 atoms, 3×3×3 k-mesh, bands at 37 k-points): 7 s on 16 vCPUs (Intel Xeon).", "r²SCAN single point with band energies (14 atoms, 3×3×3 k-mesh, bands at 25 k-points): 17 s on 4 vCPUs (Intel Xeon).", "r²SCAN+SOC single point with band energies (14 atoms, 3×3×3 k-mesh, with a search for the band edges over many further k-points): 13 s on 16 vCPUs (Intel Xeon).", "Together these used 14 vCPU-minutes.", "Of these, the runs added for a study of the band edges with spin–orbit coupling (methods run: r²SCAN, r²SCAN+SOC) used 8.3 vCPU-minutes.", "A calculation may also rest on runs that weren't added for it."]}}